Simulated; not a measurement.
{"formula": "VPt9Zn2", "space_group": "P4/mmm", "property": "plasma frequency and Fermi velocity", "method": {"name": "r²SCAN", "program": "The DFT code and BoltzTraP2 26.3.1", "known_error": "In our tests on 28 metals, its plasma frequencies missed the measured ones by 13% in the median and were mostly too high, most of all in the magnets Fe and FeSn, at 1.7 and 2.6 times the measured."}, "notes": ["BoltzTraP2 interpolated the bands from 6851 irreducible k-points. The sums over the Fermi surface are at 300 K, without spin–orbit coupling. The plasma frequency is Drude's, unscreened. All electrons are taken to have one mean free path λ, which isn't calculated. Correlations that make electrons heavier are left out.", "These are the figures of the magnetic order that is given, and can change much with that order.", "The remaining notes are on the crystal's structure and ground state.", "r²SCAN can give a metal moments that are too large, or that the real one lacks, and can choose the wrong order."], "caution": "The crystal's structure or ground state is in some doubt; see the notes after the results.", "values": {"plasma_frequency_eV": 4.02, "rms_fermi_velocity_1e5_m_per_s": 3.37, "resistivity_times_mean_free_path_1e-16_ohm_m2": 11.1, "lowest_plasma_frequency_eV": 3.06, "highest_plasma_frequency_eV": 4.42, "resistivity_times_mean_free_path_along_best_axis_1e-16_ohm_m2": 9.34, "resistivity_times_mean_free_path_along_worst_axis_1e-16_ohm_m2": 18.1}, "structure": {"cell": {"a": 3.892, "c": 11.658}, "sites": [["V", "1a", 0, 0, 0], ["Pt", "1c", 0.5, 0.5, 0], ["Pt", "2e", 0, 0.5, 0.5], ["Pt", "2h", 0.5, 0.5, 0.3322], ["Pt", "4i", 0, 0.5, 0.1633], ["Zn", "2g", 0, 0, 0.3364]], "relaxed_in": "r²SCAN", "starting_structure": "a calculated one from the Alexandria database"}, "ground_state": {"method": "r²SCAN", "program": "dft", "energy_above_hull_meV_per_atom": 0, "magnetic_order": "antiferromagnetic", "kind_of_order_is_decided_in_this_method": false}, "notes_on_the_results": {"notes": ["The plasma frequency is 4.42 eV in the ab plane and 3.06 along c, with a root mean square of 4.02. On their own k-mesh, these sums have 0.80 states per eV and atom at the Fermi level.", "The resistivity times λ is 9.34 × 10⁻¹⁶ Ω m² in the ab plane and 18.1 along c, with a harmonic mean of 11.1.", "The remaining notes are on the crystal's structure and ground state.", "The magnetic order is undecided, since the lowest states are too close to rank with confidence."]}, "run_times": {"this_property": ["r²SCAN single point with band energies, 58 runs (24 atoms, 392 k-points, spin-polarised): from 70 s (bands at 30 k-points) to 3.2 min (bands at 253 k-points) on 16 vCPUs, summing to 2.2 h.", "BoltzTraP2, band interpolation and Boltzmann transport, 6 runs (24 atoms, 28 bands): from 4 s (30 irreducible k-points) to 78 s (2,592 irreducible k-points) on 4 vCPUs (AMD EPYC), summing to 1.9 min.", "BoltzTraP2, band interpolation and Boltzmann transport (24 atoms, 28 bands, 6,851 irreducible k-points): 4.2 min on 32 vCPUs (AMD EPYC).", "Together these used 38 vCPU-hours."]}}